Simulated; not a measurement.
{"formula": "BaCa(CO3)2", "space_group": "P321", "property": "infrared spectrum", "method": {"name": "r²SCAN, from the harmonic vibrations at Γ and the Born charges", "program": "dft", "known_error": "In our tests of r²SCAN on 200 measured infrared and Raman lines of 41 crystals, half of the frequencies were within 1.6% and nine in ten within 7%, soft ones worst, but no intensity was compared with a measurement."}, "notes": ["By symmetry, the optical modes are 14A1, seen in Raman spectra alone; 15A2, seen in infrared spectra alone; and 29E, seen in both Raman and infrared spectra.", "Only a few kinds of bond are examined in naming a mode's motion, so it may also stretch others.", "The lines are at their harmonic, transverse frequencies. Stability away from Γ wasn't calculated. Intensities are areas, averaged over directions and for a mole of the formula as it's written. A relative one has the largest as 100, and is null where symmetry forbids the line. Brackets give the direction of the field that is absorbed. Only the main shares of the kinetic energy are given.", "The remaining notes are on the crystal's structure and ground state.", "The gap in r²SCAN is typically 20 to 30% too narrow, by our tests."], "structure": {"cell": {"a": 8.69, "c": 6.125}, "sites": [["Ba", "3e", 0.3122, 0, 0], ["Ca", "3f", 0.6387, 0, 0.5], ["C", "2c", 0, 0, 0.2656], ["C", "2d", "1/3", "2/3", 0.1833], ["C", "2d", "1/3", "2/3", 0.6439], ["O", "6g", 0.0051, 0.8547, 0.2593], ["O", "6g", 0.1791, 0.6539, 0.1807], ["O", "6g", 0.1902, 0.5139, 0.6401]], "relaxed_in": "r²SCAN", "starting_structure": "a measured one from the Crystallography Open Database"}, "values": {"infrared_active_lines": 44, "strongest_line_cm-1": 1445, "its_intensity_km_per_mol": 4206, "total_intensity_km_per_mol": 6324, "highest_polar_longitudinal_frequency_cm-1": 1557, "lines": [{"frequency_cm-1": 74, "symmetry": "E (⊥ c)", "relative_intensity": 0, "raman_active": true, "kinetic_energy": "Ba 63%, O 33%"}, {"frequency_cm-1": 94, "symmetry": "A2 (∥ c)", "relative_intensity": 0, "raman_active": false, "kinetic_energy": "Ba 81%"}, {"frequency_cm-1": 103, "symmetry": "E (⊥ c)", "relative_intensity": 0, "raman_active": true, "kinetic_energy": "O 52%, Ba 28%, Ca 18%"}, {"frequency_cm-1": 104, "symmetry": "A1", "relative_intensity": null, "raman_active": true, "kinetic_energy": "Ba 73%, O 16%"}, {"frequency_cm-1": 105, "symmetry": "E (⊥ c)", "relative_intensity": 0, "raman_active": true, "kinetic_energy": "Ba 90%"}, {"frequency_cm-1": 120, "symmetry": "E (⊥ c)", "relative_intensity": 0, "raman_active": true, "kinetic_energy": "O 54%, Ba 31%"}, {"frequency_cm-1": 128, "symmetry": "A2 (∥ c)", "relative_intensity": 1, "raman_active": false, "kinetic_energy": "O 70%, Ba 15%", "motion": "shifts CO₃ groups"}, {"frequency_cm-1": 137, "symmetry": "A1", "relative_intensity": null, "raman_active": true, "kinetic_energy": "O 81%, C 19%", "motion": "shifts CO₃ groups"}, {"frequency_cm-1": 142, "symmetry": "E (⊥ c)", "relative_intensity": 0, "raman_active": true, "kinetic_energy": "O 80%", "motion": "shifts CO₃ groups"}, {"frequency_cm-1": 142, "symmetry": "A2 (∥ c)", "relative_intensity": 0, "raman_active": false, "kinetic_energy": "O 84%", "motion": "turns CO₃ groups"}, {"frequency_cm-1": 147, "symmetry": "E (⊥ c)", "relative_intensity": 0, "raman_active": true, "kinetic_energy": "O 55%, Ca 24%, Ba 16%"}, {"frequency_cm-1": 149, "symmetry": "A2 (∥ c)", "relative_intensity": 2, "raman_active": false, "kinetic_energy": "O 66%, Ba 26%"}, {"frequency_cm-1": 149, "symmetry": "A1", "relative_intensity": null, "raman_active": true, "kinetic_energy": "O 89%", "motion": "turns CO₃ groups"}, {"frequency_cm-1": 165, "symmetry": "E (⊥ c)", "relative_intensity": 0, "raman_active": true, "kinetic_energy": "O 68%, Ca 16%"}, {"frequency_cm-1": 169, "symmetry": "A1", "relative_intensity": null, "raman_active": true, "kinetic_energy": "O 97%", "motion": "turns CO₃ groups"}, {"frequency_cm-1": 178, "symmetry": "E (⊥ c)", "relative_intensity": 2, "raman_active": true, "kinetic_energy": "Ca 55%, O 36%"}, {"frequency_cm-1": 183, "symmetry": "E (⊥ c)", "relative_intensity": 0, "raman_active": true, "kinetic_energy": "O 78%", "motion": "shifts CO₃ groups"}, {"frequency_cm-1": 187, "symmetry": "A2 (∥ c)", "relative_intensity": 0, "raman_active": false, "kinetic_energy": "O 83%", "motion": "turns CO₃ groups"}, {"frequency_cm-1": 192, "symmetry": "E (⊥ c)", "relative_intensity": 0, "raman_active": true, "kinetic_energy": "O 59%, Ca 25%", "motion": "shifts CO₃ groups"}, {"frequency_cm-1": 207, "symmetry": "E (⊥ c)", "relative_intensity": 8, "raman_active": true, "kinetic_energy": "O 54%, Ca 37%"}, {"frequency_cm-1": 210, "symmetry": "A2 (∥ c)", "relative_intensity": 0, "raman_active": false, "kinetic_energy": "O 80%", "motion": "turns CO₃ groups"}, {"frequency_cm-1": 213, "symmetry": "E (⊥ c)", "relative_intensity": 0, "raman_active": true, "kinetic_energy": "O 82%", "motion": "shifts CO₃ groups"}, {"frequency_cm-1": 220, "symmetry": "A1", "relative_intensity": null, "raman_active": true, "kinetic_energy": "O 82%", "motion": "turns CO₃ groups"}, {"frequency_cm-1": 224, "symmetry": "A2 (∥ c)", "relative_intensity": 2, "raman_active": false, "kinetic_energy": "O 58%, Ca 29%", "motion": "shifts CO₃ groups"}, {"frequency_cm-1": 224, "symmetry": "E (⊥ c)", "relative_intensity": 6, "raman_active": true, "kinetic_energy": "O 57%, Ca 34%"}, {"frequency_cm-1": 232, "symmetry": "E (⊥ c)", "relative_intensity": 4, "raman_active": true, "kinetic_energy": "O 50%, Ca 44%"}, {"frequency_cm-1": 234, "symmetry": "A1", "relative_intensity": null, "raman_active": true, "kinetic_energy": "Ca 50%, O 34%"}, {"frequency_cm-1": 240, "symmetry": "A2 (∥ c)", "relative_intensity": 3, "raman_active": false, "kinetic_energy": "Ca 58%, O 31%"}, {"frequency_cm-1": 244, "symmetry": "A2 (∥ c)", "relative_intensity": 0, "raman_active": false, "kinetic_energy": "Ca 72%, O 24%"}, {"frequency_cm-1": 245, "symmetry": "A1", "relative_intensity": null, "raman_active": true, "kinetic_energy": "O 63%, Ca 23%", "motion": "shifts CO₃ groups"}, {"frequency_cm-1": 248, "symmetry": "E (⊥ c)", "relative_intensity": 0, "raman_active": true, "kinetic_energy": "O 97%", "motion": "turns CO₃ groups"}, {"frequency_cm-1": 255, "symmetry": "E (⊥ c)", "relative_intensity": 0, "raman_active": true, "kinetic_energy": "O 95%", "motion": "turns CO₃ groups"}, {"frequency_cm-1": 284, "symmetry": "A1", "relative_intensity": null, "raman_active": true, "kinetic_energy": "O 75%, C 19%", "motion": "shifts CO₃ groups"}, {"frequency_cm-1": 293, "symmetry": "E (⊥ c)", "relative_intensity": 1, "raman_active": true, "kinetic_energy": "O 94%", "motion": "turns CO₃ groups"}, {"frequency_cm-1": 688, "symmetry": "E (⊥ c)", "relative_intensity": 0, "raman_active": true, "kinetic_energy": "O 92%", "motion": "bends CO₃ groups"}, {"frequency_cm-1": 691, "symmetry": "E (⊥ c)", "relative_intensity": 0, "raman_active": true, "kinetic_energy": "O 91%", "motion": "bends CO₃ groups"}, {"frequency_cm-1": 694, "symmetry": "E (⊥ c)", "relative_intensity": 0, "raman_active": true, "kinetic_energy": "O 92%", "motion": "bends CO₃ groups"}, {"frequency_cm-1": 697, "symmetry": "E (⊥ c)", "relative_intensity": 0, "raman_active": true, "kinetic_energy": "O 93%", "motion": "bends CO₃ groups"}, {"frequency_cm-1": 700, "symmetry": "E (⊥ c)", "relative_intensity": 0, "raman_active": true, "kinetic_energy": "O 93%", "motion": "bends CO₃ groups"}, {"frequency_cm-1": 702, "symmetry": "E (⊥ c)", "relative_intensity": 0, "raman_active": true, "kinetic_energy": "O 93%", "motion": "bends CO₃ groups"}, {"frequency_cm-1": 848, "symmetry": "A2 (∥ c)", "relative_intensity": 2, "raman_active": false, "kinetic_energy": "C 79%, O 21%", "motion": "bends CO₃ groups"}, {"frequency_cm-1": 848, "symmetry": "A1", "relative_intensity": null, "raman_active": true, "kinetic_energy": "C 79%, O 21%", "motion": "bends CO₃ groups"}, {"frequency_cm-1": 855, "symmetry": "A2 (∥ c)", "relative_intensity": 1, "raman_active": false, "kinetic_energy": "C 80%, O 20%", "motion": "bends CO₃ groups"}, {"frequency_cm-1": 890, "symmetry": "A2 (∥ c)", "relative_intensity": 0, "raman_active": false, "kinetic_energy": "C 80%, O 20%", "motion": "bends CO₃ groups"}, {"frequency_cm-1": 891, "symmetry": "A1", "relative_intensity": null, "raman_active": true, "kinetic_energy": "C 80%, O 20%", "motion": "bends CO₃ groups"}, {"frequency_cm-1": 894, "symmetry": "A1", "relative_intensity": null, "raman_active": true, "kinetic_energy": "C 80%, O 20%", "motion": "bends CO₃ groups"}, {"frequency_cm-1": 1073, "symmetry": "A2 (∥ c)", "relative_intensity": 0, "raman_active": false, "kinetic_energy": "O 100%", "motion": "stretches C–O symmetrically"}, {"frequency_cm-1": 1074, "symmetry": "A1", "relative_intensity": null, "raman_active": true, "kinetic_energy": "O 100%", "motion": "stretches C–O symmetrically"}, {"frequency_cm-1": 1075, "symmetry": "A2 (∥ c)", "relative_intensity": 0, "raman_active": false, "kinetic_energy": "O 100%", "motion": "stretches C–O symmetrically"}, {"frequency_cm-1": 1076, "symmetry": "A1", "relative_intensity": null, "raman_active": true, "kinetic_energy": "O 100%", "motion": "stretches C–O symmetrically"}, {"frequency_cm-1": 1097, "symmetry": "A2 (∥ c)", "relative_intensity": 0, "raman_active": false, "kinetic_energy": "O 100%", "motion": "stretches C–O symmetrically"}, {"frequency_cm-1": 1100, "symmetry": "A1", "relative_intensity": null, "raman_active": true, "kinetic_energy": "O 100%", "motion": "stretches C–O symmetrically"}, {"frequency_cm-1": 1403, "symmetry": "E (⊥ c)", "relative_intensity": 2, "raman_active": true, "kinetic_energy": "C 73%, O 27%", "motion": "stretches C–O antisymmetrically"}, {"frequency_cm-1": 1419, "symmetry": "E (⊥ c)", "relative_intensity": 7, "raman_active": true, "kinetic_energy": "C 73%, O 27%", "motion": "stretches C–O antisymmetrically"}, {"frequency_cm-1": 1430, "symmetry": "E (⊥ c)", "relative_intensity": 0, "raman_active": true, "kinetic_energy": "C 72%, O 28%", "motion": "stretches C–O antisymmetrically"}, {"frequency_cm-1": 1445, "symmetry": "E (⊥ c)", "relative_intensity": 100, "raman_active": true, "kinetic_energy": "C 74%, O 26%", "motion": "stretches C–O antisymmetrically"}, {"frequency_cm-1": 1500, "symmetry": "E (⊥ c)", "relative_intensity": 1, "raman_active": true, "kinetic_energy": "C 73%, O 27%", "motion": "stretches C–O antisymmetrically"}, {"frequency_cm-1": 1516, "symmetry": "E (⊥ c)", "relative_intensity": 3, "raman_active": true, "kinetic_energy": "C 72%, O 28%", "motion": "stretches C–O antisymmetrically"}]}, "ground_state": {"method": "r²SCAN", "program": "dft", "energy_above_hull_meV_per_atom": 0, "magnetic_order": "none"}, "notes_on_the_results": {"notes": ["The Born charges, as means over directions and each element's atoms, are 2.64 for Ba, 2.51 for Ca, 2.03 for C and −1.54 for O. A line's dipole needn't follow from the mean Born charges, since their principal values run from 0.31 to 2.89 for C and from −2.45 to −0.88 for O."]}, "run_times": {"this_property": ["r²SCAN DFPT Γ-point phonons, permittivity and Born charges with their ground state (30 atoms, 36 k-points, further k-points of its own for the field's response): 93 s on 16 vCPUs (AMD EPYC)."]}}